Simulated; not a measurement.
{"formula": "CaIrIn2Ga2", "space_group": "Pmma", "property": "relaxed structure and formation energy", "method": {"name": "r²SCAN", "program": "dft", "known_error": "On alloys and other crystals with few anions or none in our tests, it missed measured formation enthalpies by 0.05 eV per atom and volumes by 1.5% on average. Its competing phases and elements may have used any of our builds. Put on one zero, their energies agreed within 0.13 meV per atom in nine of ten, but about one magnetic run in fifty ended in another state."}, "notes": ["A learned potential took the relaxation's first steps, and DFT finished it. No distortion of lower symmetry was looked for, except any that an order of spins or orbitals brings, so the crystal may be unstable against one.", "The values with spin–orbit coupling rest on a further run, with no atom moved. All the others leave it out.", "The hull is built from a list of measured and predicted phases of these elements, in the same method. Most of those were relaxed by a learned potential and then loosely by DFT, which in a few left the potential's cell as it was.", "In our tests the cohesive energies of 22 transition metals missed by 0.4 eV per atom on average, and a compound carries its elements' errors in proportion.", "The states at the Fermi level are averaged over about 0.1 eV.", "A label such as Ga1 counts that element's sites, in the structure's order.", "The formation energy is relative to fcc Ca, fcc Ir, tetragonal In and α-Ga.", "Our list of phases has no other structure of this formula, so none was compared."], "values": {"formation_energy_eV_per_atom": -0.548, "energy_above_hull_meV_per_atom": 3, "cohesive_energy_eV_per_atom": 3.83, "band_gap_eV": 0.0, "states_at_fermi_level_per_eV_per_atom": 0.2, "unenhanced_sommerfeld_coefficient_mJ_per_K2_per_mol_of_atoms": 0.47, "density_g_per_cm3": 8.07, "volume_Å3_per_atom": 20.62, "magnetic_order": "none", "formation_energy_with_spin_orbit_eV_per_atom": -0.543, "band_gap_with_spin_orbit_eV": 0.0, "states_at_fermi_level_with_spin_orbit_per_eV_per_atom": 0.21, "dimensions_of_bonding": 3, "is_polar": false, "nearest_neighbours_Å": {"Ir–Ga": 2.39, "Ir–In": 2.81, "Ca–Ga": 3.1}, "neighbours": {"Ca": "4 Ga (2 at 3.10 and 2 at 3.47 Å), 1 Ir at 3.21 Å and 8 In (4 at 3.34 and 4 at 3.43 Å)", "Ir": "4 Ga (2 at 2.39 and 2 at 2.65 Å), 4 In at 2.81 Å and 1 Ca at 3.21 Å", "In": "2 Ir at 2.81 Å, 2 In at 2.97 and 3.22 Å, 4 Ga (2 at 3.04, 1 at 3.07 and 1 at 3.10 Å) and 4 Ca (2 at 3.34 and 2 at 3.43 Å)", "Ga1": "2 Ir at 2.39 Å (180° apart), 4 Ga at 2.97 Å, 4 In at 3.04 Å and 2 Ca at 3.47 Å [distorted cuboctahedron]", "Ga2": "2 Ir at 2.65 Å (103° apart), 4 Ga at 2.97 Å, 4 In (2 at 3.07 and 2 at 3.10 Å) and 2 Ca at 3.10 Å [distorted cuboctahedron]"}, "lowest_mixture_of_other_formulas": [{"formula": "Ca2Ir3Ga9", "space_group": "Cmcm", "share_of_atoms": 0.518, "formation_energy_eV_per_atom": -0.627, "structure_is_by_analogy": true}, {"formula": "CaIrIn5", "space_group": "P4/mmm", "share_of_atoms": 0.259, "formation_energy_eV_per_atom": -0.415, "structure_is_from": "OQMD"}, {"formula": "CaIn2", "space_group": "P6_3/mmc", "share_of_atoms": 0.111, "formation_energy_eV_per_atom": -0.594, "structure_is_from": "the Materials Project"}, {"formula": "CaIrIn4", "space_group": "Pmma", "share_of_atoms": 0.111, "formation_energy_eV_per_atom": -0.466, "structure_is_from": "the Materials Project"}], "energy_above_that_mixture_meV_per_atom": 3}, "structure": {"cell": {"a": 8.328, "b": 4.146, "c": 7.167}, "sites": [["Ca", "2e", 0.25, 0, 0.3876], ["Ir", "2e", 0.25, 0, 0.8351], ["In", "4j", 0.0568, 0.5, 0.6963], ["Ga", "2a", 0, 0, 0], ["Ga", "2f", 0.25, 0.5, 0.0653]], "relaxed_in": "r²SCAN", "before_relaxation": {"source": "a calculated one from the Open Quantum Materials Database", "space_group": "Pmma", "cell": {"a": 8.413, "b": 4.155, "c": 7.246}, "sites": [["Ca", "2e", 0.25, 0, 0.3878], ["Ir", "2e", 0.25, 0, 0.8337], ["In", "4j", 0.0563, 0.5, 0.6947], ["Ga", "2a", 0, 0, 0], ["Ga", "2f", 0.25, 0.5, 0.0658]]}}, "notes_on_the_results": {"notes": ["No moments survive from a start with parallel spins."]}, "run_times": {"relaxation_and_ground_state": ["The learned potential PET-MAD, first guess at the structure, which DFT may not use (12 atoms): 14 s on 4 vCPUs (AMD EPYC).", "r²SCAN single point, 3 runs (12 atoms): from 19 s (54 k-points, spin-polarised) to 27 s (144 k-points, spin-polarised, light settings) on 4 vCPUs (AMD EPYC), summing to 65 s.", "r²SCAN single point (12 atoms, 360 k-points): 11 s on 16 vCPUs (AMD EPYC).", "r²SCAN relaxation, 2 runs (12 atoms): 17 s (360 k-points, 4 steps) and 20 s (168 k-points, 6 steps) on 16 vCPUs (AMD EPYC).", "r²SCAN single point with band energies (12 atoms, 168 k-points, bands at 186 k-points): 12 s on 16 vCPUs (AMD EPYC).", "r²SCAN single point with density of states (12 atoms, 72 k-points, 576-point k-mesh for the density of states): 14 s on 16 vCPUs (AMD EPYC).", "r²SCAN+SOC single point with density of states (12 atoms, 72 k-points, 576-point k-mesh for the density of states): 39 s on 16 vCPUs (AMD EPYC).", "Together these used 35 vCPU-minutes."]}}